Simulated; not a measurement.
{"formula": "ScZrRuZn", "space_group": "P4mm", "property": "Mössbauer parameters", "of": {"nucleus": "99Ru"}, "method": {"name": "r²SCAN", "program": "dft", "known_error": "In our tests its isomer shifts missed 11 measured ones by 0.06 mm/s on average, of a range of 1.9."}, "notes": ["The parameters are for atoms at rest. Velocities are for the γ ray of 89.4 keV. The coupling is eQVzz, for the excited level's tabulated quadrupole moment Q of +231 mb (Stone, IAEA, INDC(NDS)-0833, 2021).", "The isomer shift is against Ru metal, from the density at the nucleus by a straight line that is fitted to the measured shifts of 11 sites. Four of those are complex ions, which we calculated in salts of our own choice. We haven't compared this nucleus's calculated couplings with measured ones."], "structure": {"cell": {"a": 3.275, "c": 6.617}, "sites": [["Sc", "1a", 0, 0, 0], ["Zr", "1a", 0, 0, 0.4777], ["Ru", "1b", 0.5, 0.5, 0.2474], ["Zn", "1b", 0.5, 0.5, 0.744]], "relaxed_in": "r²SCAN", "starting_structure": "a calculated one from the Alexandria database"}, "values": {"sites": {"Ru": {"isomer_shift_mm_per_s": 0.0, "quadrupole_coupling_mm_per_s": 0.12, "Vzz_1e21_V_per_m2": 1.57, "asymmetry": 0, "Vzz_axis": "along c"}}}, "ground_state": {"method": "r²SCAN", "program": "dft", "energy_above_hull_meV_per_atom": 33, "magnetic_order": "none"}, "notes_on_the_results": {"notes": ["By Löwdin's projections, Ru's d orbitals hold 7.49 electrons, and dxy + dx²−y² − (dxz + dyz)/2 − dz² is −0.05, with z along the axis of Vzz. These counts move charge from anions to cations, so they compare only between sites with like neighbours, and to about 0.03 electron. A positive imbalance makes Vzz more positive, but uneven p orbitals, which aren't counted, often outweigh it."]}, "run_times": {"this_property": ["r²SCAN single point with electric field gradients (4 atoms, 13,824 k-points): 23 s on 16 vCPUs (AMD EPYC).", "r²SCAN single point with electric field gradients (4 atoms, 5,408 k-points): 35 s on 4 vCPUs (AMD EPYC).", "r²SCAN single point (4 atoms, 2,744 k-points): 29 s on 4 vCPUs (AMD EPYC).", "Together these used 10 vCPU-minutes."]}}